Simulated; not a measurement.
{"formula": "Nd2Zr2O7", "space_group": "Fd-3m", "property": "the optical frequencies, with the atoms that move in each", "method": {"name": "lattice dynamics at Γ, starting from the crystal as relaxed in PBE+D3", "program": "our DFT code", "run_in": "PBE+D3", "as_run": ["Our DFT code calculated the vibrations at Γ by perturbation theory in PBE+D3, for the relaxed crystal."], "in_general": "The harmonic frequencies at the zone centre of the primitive cell are calculated in the ground state's own method and magnetic order, for a metal or an insulator. They leave out the longitudinal shift, anharmonicity and the rest of the zone, so they can't show that a crystal is stable. Against 15 or more crystals' measurements, r²SCAN's and HSE06's highest frequency was typically 2 or 3% off, more if soft. Our DFT code gives the force constants, or VASP the forces on displaced atoms, from which our own scripts take them. The scripts impose the crystal's symmetry and the acoustic sum rule, and find the modes.", "caveats": ["Our PAW files hold the 4f electrons of Nd in the core, as those of a trivalent ion, so its 4f moments and levels are left out unless a method treats that shell by name."]}, "notes": ["Our DFT code calculated the vibrations at Γ by perturbation theory in PBE+D3, for the relaxed crystal."], "values": {"lowest_optical_vibration_at_Γ_in_cm⁻¹": 40, "highest_vibration_at_Γ_without_the_longitudinal_shift_in_cm⁻¹": 738}, "structure": {"origin_choice": 2, "cell": {"a": 10.703}, "sites": [["Nd", "16c", 0, 0, 0], ["Zr", "16d", 0.5, 0.5, 0.5], ["O", "8a", 0.125, 0.125, 0.125], ["O", "48f", 0.4153, 0.125, 0.125]], "relaxed_in": "PBE+D3", "starting_structure": "a measured one from the Crystallography Open Database"}, "notes_on_the_results": {"notes": ["Optical vibrations at Γ in cm⁻¹, each with the element that has the largest share of its kinetic energy: 40 (×3, 99% Nd), 82 (×2, 91% Nd), 88 (×3, 46% Zr), 118 (×3, 78% Nd), 124 (×3, 95% Zr), 126 (×2, 67% O), 184 (×3, 46% Zr), 205 (×3, 92% O), 235 (75% Nd), 244 (×3, 100% O), 280 (×3, 97% O), 284 (90% Zr), 301 (×3, 100% O), 319 (×2, 100% O), 320 (×3, 53% Zr), 348 (84% O), 378 (×2, 60% Zr), 380 (×3, 91% O), 402 (×3, 100% O), 479 (100% O), 486 (×3, 91% O), 523 (×3, 100% O), 549 (×3, 100% O), 554 (×3, 98% O), 738 (×3, 100% O). In a polar crystal these are the transverse frequencies.", "Each element's frequency in cm⁻¹, if one of its atoms moved in every primitive cell, all in step, with the other atoms held, as a root mean square over sites and directions: Nd 135, Zr 230 and O 420. The root mean square of all the frequencies at Γ, with the three acoustic ones as zero, is 354 cm⁻¹."]}, "run_times": {"this_calculation": ["Our DFT code, PBE+D3 DFPT Γ-point phonons with their ground state (22 atoms, 3×3×3 k-mesh): 27 s on 16 vCPUs (AMD EPYC)."]}}